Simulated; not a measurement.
{"formula": "NaYbCu2F8", "space_group": "I422", "property": "orbital make-up of the electronic states", "method": {"name": "r²SCAN+U (U = 3 eV on Cu), with Löwdin's projections of the states", "program": "our DFT code", "known_error": "In our tests on eleven compounds of Cr to Ni, VASP's U, which acts on other orbitals than our DFT code's, gave the d states 1 to 9 points more of the valence edge, in one made the lowest empty state another band's, and moved the d states' centre up by up to 0.4 eV and the anion's p down by up to 0.6 in the five where those were compared, while another choice of orbitals often changes a share by 10 to 60% of itself."}, "notes": ["Our DFT code projects the states on free atoms' orbitals, made orthogonal by Löwdin's method, and our own script averages over energy, so counts and shares are approximate.", "A shell's centre is the mean energy of the middle 80% of its filled states, over all its element's atoms, and its marks are the means around their 10% and 90% points. Its count includes its share of the bonds, so a formally empty shell has one too.", "What a shell has below the lowest energy that is counted, as in the 2s bands of N, O and F, is left out, so its count can be short.", "Energies are from the valence-band top, and states are counted down to −12 eV. A shell may have gaps between its marks, so its centre is a mean and needn't be a level. Weight in a distant band can pull a mark far out, and the centre too.", "The U lowers the filled states of the shell that it acts on and raises the empty ones, so these figures depend on its size.", "The shares of the highest filled and the lowest empty state are means over any states that are degenerate with them. Those within 0.3 eV can differ, since a flatter band nearby can outweigh that state.", "The rest of the states lies in shells that aren't named, such as most elements' outer s, or in no orbital, as between the atoms. Most metals' empty p shells aren't projected on, so their neighbours' counts and shares take in part of that weight.", "The d shell of Yb is wide enough to take in part of the neighbours' states, so its weight in the filled states can be too high.", "These states are calculated without spin–orbit coupling, which would split Yb 4f.", "The remaining notes are on the crystal's structure and ground state.", "r²SCAN binds trivalent Yb too weakly, by about 0.6 eV for each Yb atom beyond its usual error, and divalent YbCl₂ by 0.4, in our tests against measurement. It also puts Yb's filled 4f levels too high, which narrows the gap of a compound of divalent Yb or closes it.", "Beside the open 4f shell of trivalent Ce, Eu or Yb, the gap in r²SCAN+U usually opens at the 4f levels, and was 4 to 8 times too narrow in our tests on five oxides.", "With spin–orbit coupling a gap in r²SCAN+U is usually too narrow, so it needn't be nearer the real one than the gap without.", "r²SCAN+U can choose the wrong magnetic order, or give one to a crystal that really has none."], "caution": "The crystal's structure or ground state is in some doubt; see the notes after the results.", "values": {"filled_shells": {"Yb 5d": {"electrons_per_atom": 0.9, "centre_eV": -3.83, "lower_mark_eV": -5.3, "upper_mark_eV": -2.0}, "Yb 4f": {"electrons_per_atom": 13.0, "centre_eV": -1.02, "lower_mark_eV": -2.2, "upper_mark_eV": 0.0}, "Cu 3d": {"electrons_per_atom": 9.1, "centre_eV": -2.95, "lower_mark_eV": -5.3, "upper_mark_eV": -1.2}, "F 2p": {"electrons_per_atom": 5.7, "centre_eV": -3.0, "lower_mark_eV": -4.8, "upper_mark_eV": -1.4}}, "shares_within_0.3_eV_of_the_valence_band_top_percent": {"Yb 4f": 94, "F 2p": 5, "Cu 3d": 1}, "shares_within_0.3_eV_of_the_conduction_band_bottom_percent": {"Yb 4f": 95, "F 2p": 4, "the rest": 1}, "shares_of_the_highest_filled_state_percent": {"Yb 4f": 91, "F 2p": 8, "Cu 3d": 1}, "shares_of_the_lowest_empty_state_percent": {"Yb 4f": 96, "F 2p": 3, "the rest": 1}, "other_spins_edge_below_the_valence_band_top_eV": 0.76, "other_spins_edge_above_the_conduction_band_bottom_eV": 1.61, "top_and_bottom_have_opposite_spins": false}, "structure": {"cell": {"a": 5.313, "c": 10.193}, "sites": [["Na", "2a", 0, 0, 0], ["Yb", "2b", 0, 0, 0.5], ["Cu", "4d", 0, 0.5, 0.25], ["F", "16k", 0.1718, 0.3066, 0.6213]], "relaxed_in": "r²SCAN+U (U = 3 eV on Cu)", "starting_structure": "a calculated one from the Alexandria database"}, "ground_state": {"method": "r²SCAN+U", "program": "our DFT code", "energy_above_hull_meV_per_atom": 0, "magnetic_order": "ferrimagnetic"}, "notes_on_the_results": {"notes": ["The remaining notes are on the crystal's structure and ground state.", "The electrons with a U may settle in several states, and this is the lowest that a search found in this cell."]}, "run_times": {"this_property": ["Our DFT code, r²SCAN+U single point with density of states (12 atoms, 6×6×6 k-mesh, 12×12×12 k-mesh for the density of states, spin-polarised): 80 s on 16 vCPUs (Intel Xeon)."]}}